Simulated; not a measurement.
{"formula": "Pt8Cu2Sb", "space_group": "C2/m", "property": "electric field gradients and quadrupole couplings", "method": {"name": "r²SCAN", "program": "dft", "known_error": "These runs use's own PAW data, which differ from the ground state's."}, "notes": ["The gradients are for atoms at rest. Vzz is the tensor's principal value of largest size. A coupling is the size of eQVzz/h, for the isotope's tabulated quadrupole moment Q (Stone, IAEA, INDC(NDS)-0833, 2021). A site's number counts its element's sites in the structure's order.", "Spin–orbit coupling is left out, which can move the gradients at and beside Pt and Sb. In our tests it moved some heavy elements' by next to nothing, and Bi's in Bi₂Se₃ by over half."], "caution": "Some of these results are doubtful; see the notes after them.", "structure": {"cell": {"a": 14.043, "b": 4.011, "c": 6.122, "beta": 104.91}, "sites": [["Pt", "4i", 0.0958, 0, 0.4559], ["Pt", "4i", 0.1824, 0, 0.919], ["Pt", "4i", 0.3536, 0, 0.7954], ["Pt", "4i", 0.4505, 0, 0.2735], ["Cu", "4i", 0.2732, 0, 0.3625], ["Sb", "2a", 0, 0, 0]], "relaxed_in": "r²SCAN", "starting_structure": "a calculated one from the Alexandria database"}, "values": {"sites": {"Pt1": {"Vzz_1e21_V_per_m2": 6.41, "asymmetry": 0.22, "Vzz_axis": "along its bonds to Pt and Sb"}, "Pt2": {"Vzz_1e21_V_per_m2": 5.62, "asymmetry": 0.02, "Vzz_axis": "along its bonds to Pt and Sb"}, "Pt3": {"Vzz_1e21_V_per_m2": -9.57, "asymmetry": 0.03, "Vzz_axis": "at 42° to its shortest bond (to Cu)"}, "Pt4": {"Vzz_1e21_V_per_m2": -10.5, "asymmetry": 0.29, "Vzz_axis": "at 41° to its shortest bond (to Cu)"}, "Cu": {"Vzz_1e21_V_per_m2": -0.94, "asymmetry": 0.98, "isotope": "63Cu", "quadrupole_coupling_size_MHz": 5.01, "highest_NQR_line_MHz": 2.88}, "Sb": {"Vzz_1e21_V_per_m2": -7.22, "asymmetry": 0.51, "isotope": "121Sb", "quadrupole_coupling_size_MHz": 94.8, "highest_NQR_line_MHz": 27.2}}}, "ground_state": {"method": "r²SCAN", "program": "dft", "energy_above_hull_meV_per_atom": 80, "magnetic_order": "none"}, "notes_on_the_results": {"notes": ["By Löwdin's projections in the DFT code, Pt1's d orbitals hold 9.08 electrons, and dxy + dx²−y² − (dxz + dyz)/2 − dz² is 0.00, with z along the axis of Vzz; Pt3's d orbitals hold 9.10 electrons, and dxy + dx²−y² − (dxz + dyz)/2 − dz² is +0.04, with z along the axis of Vzz; Pt4's d orbitals hold 9.08 electrons, and dxy + dx²−y² − (dxz + dyz)/2 − dz² is −0.04, with z along the axis of Vzz. These counts move charge from anions to cations, so they compare only between sites with like neighbours, and to about 0.03 electron. A positive imbalance makes Vzz more positive, but uneven p orbitals, which aren't counted, often outweigh it.", "The gradient at Pt1, Pt2, Pt3 and Pt4 is what is left of large parts that cancel.", "At Cu and Sb, a coarser mesh of k-points may change the gradient by up to a quarter, or by 0.04 × 10²¹ V/m² where it is small.", "We haven't compared a gradient at Pt1, Pt2, Pt3 and Pt4 with measurement, so the known error doesn't cover it.", "Where the asymmetry is near 1, Vzz's sign and axis say little."]}, "run_times": {"this_property": ["r²SCAN single point with electric field gradients (11 atoms, 1,280 k-points): 62 s on 16 vCPUs (Intel Xeon).", "r²SCAN single point with electric field gradients on a coarser k-mesh as a check (11 atoms, 576 k-points): 2.3 min on 4 vCPUs (Intel Xeon).", "r²SCAN single point (11 atoms, 576 k-points): 39 s on 16 vCPUs (Intel Xeon).", "Together these used 36 vCPU-minutes."]}}